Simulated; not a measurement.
{"formula": "CoInSn", "space_group": "Fddd", "property": "electric field gradients and quadrupole couplings", "method": {"name": "r²SCAN", "program": "dft", "known_error": "In our tests on 74 crystals, none a known magnet or with a U, 83 quadrupole couplings lay typically 10% from the measured ones, but small ones can be far off, and in four salts with nearly degenerate d orbitals Fe's Mössbauer splittings were mostly 1.6 to 3 times too large."}, "notes": ["The gradients are for atoms at rest. Vzz is the tensor's principal value of largest size. A coupling is the size of eQVzz/h, for the isotope's tabulated quadrupole moment Q (Stone, IAEA, INDC(NDS)-0833, 2021).", "Spin–orbit coupling is left out, which can move the gradients at and beside In and Sn. In our tests it moved some heavy elements' by next to nothing, and Bi's in Bi₂Se₃ by over half.", "The gradients are those of the magnetic state, whose order, uneven filling of the orbitals or slight distortion can give a site a gradient or an asymmetry that the structure's symmetry forbids. Where it makes a site's atoms differ, the largest is given. An NQR line leaves out the hyperfine field of that order, which would split it.", "The remaining notes are on the crystal's structure and ground state.", "r²SCAN puts the magnetic metals Cr, Fe and Co too low in energy beside many of their compounds, so one that has been made can seem unstable, most of all where that element is among its competing phases. r²SCAN puts grey tin, the reference for Sn, about 0.1 eV per atom too far below white tin, the metal (against the real difference in Mehl et al., arXiv:2010.07168). So a metal's formation energy can be about 0.1 eV too high for each Sn atom, as our fit to measured intermetallics also finds, with a wide scatter. That changes its energy above the hull only where elemental Sn is a competing phase."], "caution": "Some of these results are doubtful; see the notes after them.", "values": {"sites": {"Co": {"Vzz_1e21_V_per_m2": 2.42, "asymmetry": 0.35, "isotope": "59Co", "quadrupole_coupling_size_MHz": 24.5, "highest_NQR_line_MHz": 5.19}, "In": {"Vzz_1e21_V_per_m2": -16.8, "asymmetry": 1.0, "isotope": "115In", "quadrupole_coupling_size_MHz": 314, "highest_NQR_line_MHz": 47.8}, "Sn": {"Vzz_1e21_V_per_m2": -13.0, "asymmetry": 0.03}}}, "structure": {"origin_choice": 2, "cell": {"a": 5.164, "b": 9.57, "c": 17.763}, "sites": [["Co", "16g", 0.125, 0.125, 0.2527], ["In", "16f", 0.125, 0.2836, 0.125], ["Sn", "16g", 0.125, 0.125, 0.54]], "relaxed_in": "r²SCAN", "starting_structure": "a calculated one from the Alexandria database"}, "ground_state": {"method": "r²SCAN", "program": "dft", "energy_above_hull_meV_per_atom": 92, "magnetic_order": "antiferromagnetic"}, "notes_on_the_results": {"notes": ["By Löwdin's projections, In's p orbital along the axis of Vzz holds 0.84 electrons, and the two across it 0.62 each on average. These counts move charge from anions to cations, so they compare only between sites with like neighbours, and to about 0.03 electron. In our tests such counts followed large changes of a gradient, but not always those of about 10%.", "At Co and Sn, a coarser mesh of k-points may change the gradient by up to a quarter, or by 0.04 × 10²¹ V/m² where it is small.", "Where the asymmetry is near 1, Vzz's sign and axis say little.", "The remaining notes are on the crystal's structure and ground state.", "DFT often gives a metal weak moments that the real one lacks, so this one's may not be real."]}, "run_times": {"this_property": ["r²SCAN single point with electric field gradients, 2 runs (12 atoms, spin-polarised): 2.0 min (480 k-points) and 4.1 min (1,029 k-points) on 16 vCPUs (Intel Xeon).", "r²SCAN single point (12 atoms, 480 k-points, spin-polarised): 1.9 min on 16 vCPUs (AMD EPYC).", "Together these used 2.1 vCPU-hours."]}}